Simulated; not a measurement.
{"film": "amorphous In–Ga–Zn oxide (In:Ga:Zn = 2:1:2)", "defect": "one added H", "series": "Added H atoms in amorphous In–Ga–Zn oxide (In:Ga:Zn = 2:1:2), from site to site", "method": "Plane-wave PAW DFT in our DFT code, at the one k-point (¼, ¼, ¼) and at the film's own fixed lattice. r²SCAN found the structures, with the middle of a smooth cutoff at 330 eV in the searches and then at 540 eV. HSE06, DD-PBE0 and HISS are single points at those structures, at 510 eV. DD-PBE0 has 1/ε∞ = 0.265 of exact exchange, by the film's calculated ε∞, and HISS is a double range-separated hybrid. An even number of electrons was relaxed without spin, and then tested for a lower magnetic state in r²SCAN, but in the hybrids only at saddles with a narrow gap. \"HSE06, relaxed\" is no single point, but has each structure converged again in HSE06. At each charge DFT relaxed starting structures about the site, and for a full shell that stayed there a learned potential proposed more. The lowest form at the site was taken, which needn't be the lowest in the cell. Where hops were searched, it then settled, step by step, into any lower minimum that it reaches with its electrons kept, either over less than 0.2 eV or, if that minimum is no hop away, by a way no higher than its lowest hop. Values are for the settled form unless they say otherwise. H was searched throughout one sphere, of radius 3.5 Å about an O, so its forms lie at different places. At +1 it's a hydroxyl. At −1 it was searched as H⁻ on metal, and separately as a hydroxyl beside two electrons that metals trap within 4.2 Å of the H, and a level takes the lower of those in each method unless it says otherwise. That second search mostly began by drawing two metals together as the O between them made way. It had no learned potential, hops or settling, so how fast its form arises is unknown, and charge 0 wasn't started from it. A formation energy has the Fermi level at the conduction edge, counts O from ½O₂ and H from ½H₂ at rest, and has Kumagai and Oba's correction for a charge's images. A level (q/q′) is the Fermi level at which those charges tie. Levels are counted from the same method's conduction edge in the perfect cell, with its atoms at rest, so a negative one is in the gap and a positive one in the band. That edge is at Γ, from a 2×2×2 mesh. Electrons that spread over more than a quarter of the atoms are the band's, and give no value. Atoms' shares and charges, lengths and harmonic wavenumbers are r²SCAN's. A free energy adds the ideal gas and three modes for each atom that comes or goes, and no other change in the film's vibrations or edges. To see whether the glass itself had relaxed, each full shell's form was undone, with any missing O put back in the best of up to 25 holes. A form one hop away wasn't, and may include such a gain. It's the end of one of the lowest few hops, and others may end lower. In, Ga and Zn count as bonded to O within 2.65, 2.35 and 2.5 Å, and to H within 2.45, 2.2 and 2.25. A bond to O is broken or made if it passes that by 0.15 Å on both sides. Coordinates are in Å from the O, the vacant site, the H or the middle of two H.", "film's_making": "The film is modelled by 7 cubic, periodic and stoichiometric cells of 161 atoms, with no surface and no hydrogen of their own. A learned potential cooled each from a melt, at 10 K/ps from 1,900 to 700 K, at no pressure. 1 more of this film's cells was dropped for beginning to crystallise. r²SCAN relaxed the cells to zero pressure, though a cube keeps a shear stress of about 1 GPa, and aged them: it put a vacancy (neutral, and +2) or a proton at each O, or a hydride beside each metal atom, relaxed, undid that and relaxed again, and kept any form that was over 0.04 eV lower with no O–O or metal–metal bond. A wider search can still find lower ones. A sputtered or ALD film isn't made so, and its structure may differ.", "known_errors": "At 34 sites r²SCAN's search was repeated with twice the effort and another seed. Of their 60 forms, 49 kept their energy within 0.05 eV. Seven came out lower, by up to 0.4 eV (about 30% of r²SCAN's gap), and four higher, by up to 0.75. Forms in five compositions were relaxed again in cells eight times as large, in r²SCAN at the lower cutoff and with no new search. Some bare vacancies then gave their electrons to the band, and fell by 0.4 to 1.5 eV (30% of r²SCAN's gap or more), so the small cell can hold forms that a film wouldn't. They were all three neutral ones whose filled level lay within 0.3 eV of the conduction edge, three of 13 from there to 0.7, and seven of nine at +1 within 0.6, but none of 13 deeper forms. With electrons kept at the defect, 39 levels moved by 0.05 eV (root mean square; 4% of that gap), and 81 formation energies by 0.06, but 20 others, in which more than five atoms move over 0.5 Å, by 0.18 (15%). At the same structures, 16 r²SCAN levels differed in VASP by 0.04 eV, and 40 formation energies by 0.07 (root mean squares; 3 and 5% of the gap). From each method's conduction edge, 29 levels lay on average 0.57 eV higher in r²SCAN than in the RPA with G₀W₀'s edge, and 0.40 higher in HSE06 (19 and 14% of G₀W₀'s gap). DD-PBE0's and HISS's differed from the RPA's by 2 and 5% of it (root mean squares), though their gaps are 17% wider. Those tests were made before the hydroxyl was searched at −1. With about twice the starts its energy stayed within 0.05 eV at 17 of 24 sites, fell at six, by up to 0.3 eV (about 25% of r²SCAN's gap), and rose at one, by 0.4. A site then also starts from the whole cell's other minima, which lowered about one in eight, by a median of 0.3 eV and up to 1.2. Others may be missed by as much. In cells eight times as large, 20 forms with two electrons trapped beside one H were relaxed again too. Five of the nine whose filled level lay over r²SCAN's conduction edge or within 0.3 eV of it gave them to the band, but none of 11 deeper ones. With their electrons kept, their levels moved by 0.05 eV (root mean square; 3% of r²SCAN's gap). With the hydroxyl, 13 r²SCAN levels differed in VASP by 0.02 eV (2% of the gap), and 11 lay on average 0.57 eV over the RPA's, HSE06's 0.36 over, DD-PBE0's 0.04 under and HISS's 0.06 over (19, 12, 1 and 2% of G₀W₀'s gap). The correction for images puts its whole charge at the H, which by a model of two point charges lowers its level by about 0.02 eV.", "lab_check": "We found no measured thermodynamic level or formation energy of this defect in an amorphous film, so those and their trends with composition are unchecked. r²SCAN and HSE06 make H a shallow donor in crystalline ZnO, In₂O₃ and β-Ga₂O₃, as H or muonium is observed to be, while DD-PBE0 and HISS put its (+1/−1) level 0.3 eV under β-Ga₂O₃'s conduction edge. In dense amorphous InGaZnO₄ each method makes the lowest H⁺ stabler than the lowest H⁻ up to the conduction edge, in all eight cells, and in HSE06 no neutral atom was stable at any of 58 sites, as measured carriers and muons imply. A hydroxyl beside two trapped electrons, which was searched after that check, is stabler than the cell's lowest H⁺ at the edge in one of them in DD-PBE0 and HISS, and in none in r²SCAN or HSE06. With no bar set, H⁻'s filled level there (at the 50 or so sites where it stood out from the valence band) was on average 27% shallower in HSE06 than a measured state that grows with H but may be OH's, and 3 to 6% deeper in HISS and DD-PBE0. Five of hydrogen's harmonic wavenumbers in crystalline ZnO and In₂O₃ were 5.3% from measured ones in r²SCAN (root mean square, with the stretches' anharmonicity taken out), which just misses our bar of 5%. HSE06's gap of amorphous InGaZnO₄ is 21% under measured ones, and DD-PBE0's and HISS's are 8 to 9% over.", "cell": {"atoms": "In28 Ga14 Zn28 O91", "side_Å": 12.76, "film's_density_g/cm³": 6.03}, "site": "cell 5, site 114, an O that was chosen at random, apart from its cell's others", "cell's_gap_eV": {"r²SCAN": 1.16, "HSE06": 2.26, "DD-PBE0": 3.1, "HISS": 3.17, "HSE06, relaxed": 2.3}, "calculated_static_permittivity_in_the_correction": 13.2, "charges": [{"charge": "+1", "starting_structures": "57, of which 4 went to another place or bonding", "hydrogen_is": "a hydroxyl", "hydrogen": [{"nearest_O_Å": 1.011, "next_O_Å": 1.61, "between_those_O_Å": 2.61, "nearest_O's_metals": "Zn at 2.03 Å (4 O), In at 2.15 Å (6 O), In at 2.29 Å (6 O)", "Bader_charge_e": 0.63}], "from_the_chosen_site_Å": 3.21, "film's_change": {"furthest_move": "In by 0.41 Å", "bonds_made": "2 In–O"}, "atoms_within_3.5_Å_xyz": "H 0.00 0.00 0.00; O -0.72 0.70 -0.15; O 1.12 -1.16 -0.07; In 0.46 2.08 -1.54; Zn -1.07 2.03 1.34; In -2.61 -0.28 -0.48; Ga 0.92 -1.97 1.59; O 2.26 1.42 -0.74; O -1.82 -2.25 -0.26; In -0.04 -2.81 -1.11; O -0.74 -2.04 2.45; In 3.20 -0.58 -0.40; O 0.60 0.75 -3.16; O -1.02 0.98 3.01; O -0.21 3.36 0.20", "H's_wavenumbers_cm⁻¹": [2833, 1157, 1051], "formation_energy_eV": {"r²SCAN": -1.55, "HSE06": -1.34, "DD-PBE0": -0.98, "HISS": -0.97, "HSE06, relaxed": -1.3}, "of_which_the_images'_correction_in_r²SCAN_eV": 0.11, "to_add_for_a_free_energy_eV": {"for its H, against 0.05 bar of H₂": {"100 °C": 0.43}}}, {"charge": "0", "searched_without": "any start from the hydroxyl beside trapped electrons, which with one electron may be a form too, and the lowest", "starting_structures": "2, of which 2 gave electrons to the conduction band", "no_form": "r²SCAN found none here, and the hybrids weren't tried."}, {"charge": "−1", "searched_as": "H⁻ on metal", "starting_structures": "45, of which 10 went to another place or bonding and 15 gave electrons to the conduction band", "hydrogen_is": "H on metal", "hydrogen": [{"nearest_O_Å": 2.227, "its_metals": "Ga at 1.55 Å (3 O), Ga at 1.92 Å (4 O)", "Bader_charge_e": -0.41}], "from_the_chosen_site_Å": 1.16, "film's_change": {"furthest_move": "Ga by 1.59 Å", "move_over_0.5_Å": "1 Ga and 3 O", "bonds_broken": "2 Ga–O and 1 Zn–O", "bonds_made": "2 In–O and 2 Ga–O"}, "atoms_within_3.5_Å_xyz": "H 0.00 0.00 0.00; Ga 1.18 0.88 -0.49; Ga -0.98 0.25 1.64; O -1.07 -1.53 1.22; O -1.02 2.05 1.05; O 2.53 0.28 0.77; O -0.49 1.74 -1.95; O 1.86 0.20 -2.04; O 0.29 -0.08 2.98; O -1.54 -1.20 -2.28; Zn -2.20 -2.11 -0.21; O 0.83 -2.68 -1.36; In 0.54 -1.23 -2.82; O 1.71 2.66 0.12; O -3.21 0.62 -0.41; Ga 2.64 -1.29 1.64; Zn -1.10 3.13 -0.72; In -2.35 0.80 -2.41; Zn 0.30 -3.44 0.34", "H's_wavenumbers_cm⁻¹": [1993, 843, 699], "highest_filled_Kohn–Sham_level_with_over_8%_on_H,_where_near_or_over_the_valence_edge_eV": {"DD-PBE0": -2.84, "HISS": -2.91}, "formation_energy_eV": {"r²SCAN": 1.5, "HSE06": 1.47, "DD-PBE0": 1.11, "HISS": 1.2, "HSE06, relaxed": 1.44}, "of_which_the_images'_correction_in_r²SCAN_eV": 0.03, "a_lower_form_one_hop_away": {"hop": "H moves among the metals", "barrier_in_r²SCAN_eV": 0.73, "formation_energy_eV": {"r²SCAN": 1.4, "HSE06": 1.31, "DD-PBE0": 0.95, "HISS": 1.04, "HSE06, relaxed": 1.28}}, "to_add_for_a_free_energy_eV": {"for its H, against 0.05 bar of H₂": {"100 °C": 0.33}}}, {"charge": "−1", "searched_as": "a hydroxyl beside two trapped electrons", "starting_structures": "100, of which 71 gave electrons to the conduction band, 5 went to another place or bonding and 5 trapped their charge elsewhere in the film", "hydrogen_is": "a hydroxyl", "hydrogen": [{"nearest_O_Å": 0.971, "next_O_Å": 2.26, "between_those_O_Å": 2.57, "nearest_O's_metals": "Ga at 2.10 Å (5 O), Zn at 2.14 Å (5 O), In at 2.19 Å (6 O)", "Bader_charge_e": 0.53}], "trapped_electrons": {"of_the_highest_filled_level": "Ga with 3 O has 8% (and gains 0.62 e), Ga with 3 O has 8% (and gains 0.60 e)", "closest_of_those_metals": "Ga–Ga at 2.39 Å, against 2.88 in the perfect film"}, "from_the_chosen_site_Å": 2.94, "film's_change": {"furthest_move": "O by 2.19 Å", "move_over_0.5_Å": "2 O", "bonds_broken": "2 Ga–O", "bonds_made": "2 Ga–O and 1 Zn–O"}, "atoms_within_3.5_Å_xyz": "H 0.00 0.00 0.00; O 0.23 0.74 0.58; O -1.53 -0.98 1.35; Ga 1.07 -2.04 -0.07; Ga -0.85 0.44 2.36; Ga -0.34 -1.61 -1.95; Zn -0.93 2.43 -0.05; In 2.12 1.54 -0.18; Ga -2.60 -0.42 -0.07; O 1.38 -1.70 1.73; O -2.50 1.33 -0.69; O 0.59 2.68 -1.25; O -2.16 -1.65 -1.33; Ga 2.18 -0.10 2.33; O -1.45 2.23 1.98; O 3.29 -0.23 0.58; O 2.25 1.74 1.94", "H's_wavenumbers_cm⁻¹": [3547, 869, 742], "trapped_electrons'_Kohn–Sham_level_eV": {"r²SCAN": -0.87, "HSE06": -1.64, "DD-PBE0": -2.43, "HISS": -2.31, "HSE06, relaxed": -1.65}, "formation_energy_eV": {"r²SCAN": 1.43, "HSE06": 1.28, "DD-PBE0": 0.92, "HISS": 1.02, "HSE06, relaxed": 1.25}, "of_which_the_images'_correction_in_r²SCAN_eV": 0.07, "to_add_for_a_free_energy_eV": {"for its H, against 0.05 bar of H₂": {"100 °C": 0.44}}, "relaxed_at_+1,_in_r²SCAN_at_the_lower_cutoff": {"over_the_form_given_at_+1_eV": 1.42, "film's_furthest_atom_from_its_first_place_Å": 0.73}}], "level_(+1/−1)_from_the_conduction_edge_eV": {"r²SCAN": 1.49, "HSE06": 1.31, "DD-PBE0": 0.95, "HISS": 1.0, "HSE06, relaxed": 1.28}, "that_level_with_each_form_at_−1_eV": {"searched as H⁻ on metal": {"r²SCAN": 1.52, "HSE06": 1.4, "DD-PBE0": 1.04, "HISS": 1.08, "HSE06, relaxed": 1.37}, "searched as a hydroxyl beside two trapped electrons": {"r²SCAN": 1.49, "HSE06": 1.31, "DD-PBE0": 0.95, "HISS": 1.0, "HSE06, relaxed": 1.28}}, "that_level_with_the_lower_forms_one_hop_away_eV": {"r²SCAN": 1.48, "HSE06": 1.31, "DD-PBE0": 0.95, "HISS": 1.0, "HSE06, relaxed": 1.28}, "stable_charge_at_the_conduction_edge,_before_any_hop": {"r²SCAN": "+1", "HSE06": "+1", "DD-PBE0": "+1", "HISS": "+1", "HSE06, relaxed": "+1"}, "those_methods_agree_on_it": true, "notes": ["In the first form at −1, the film doesn't go back once the defect is undone, but in r²SCAN stays 0.36 eV over where it began.", "In the second form at −1, the search's lowest form didn't keep its electrons at the full cutoff, so this is the next that did, which lay 1.05 eV higher in the search.", "In the second form at −1, the film doesn't go back once the defect is undone, but in r²SCAN stays 1.26 eV over where it began."], "note_on_the_runs": "A run of rough relaxations has up to four, with the time of all and the steps of the longest.", "run_times": ["rough r²SCAN relaxations of a search, in our DFT code, 32 runs (161 to 162 atoms): 65 to 482 s each on 8 vCPUs (AMD EPYC).", "relaxations with a learned potential, and not DFT, 2 runs (162 atoms): 5 to 8 s each on one shared H100.", "r²SCAN relaxation and single point, in our DFT code, 7 runs (161 to 162 atoms): 156 to 732 s each on 8 vCPUs (AMD EPYC, Intel Xeon).", "single points in HSE06, DD-PBE0, HISS, with the search for lower states, in our DFT code, 3 runs (161 to 162 atoms): 37 to 53 s each on one H200.", "HSE06 relaxation and single point, in our DFT code, 3 runs (161 to 162 atoms): 20 s each on one H200.", "r²SCAN force constants by finite differences, in our DFT code, 3 runs (162 atoms): 189 to 937 s each on 8 vCPUs (AMD EPYC, Intel Xeon).", "the molecule H₂ in each method, in our DFT code (2 atoms): 104 s on one H200.", "rough r²SCAN relaxations of a search, in our DFT code, 28 runs (161 to 162 atoms): 110 to 2,110 s each on 4 vCPUs (AMD EPYC, Intel Xeon).", "single points in HSE06, DD-PBE0, HISS, with the search for lower states, in our DFT code (162 atoms): 47 s on one H100.", "HSE06 relaxation and single point, in our DFT code (162 atoms): 33 s on one H100.", "single points in r²SCAN, HSE06, DD-PBE0, HISS, with the search for lower states, in our DFT code (161 atoms): 113 s on one H200.", "single points in HSE06, with the search for lower states, in our DFT code (161 atoms): 37 s on one H200."]}